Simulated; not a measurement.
{"formula": "WO(P2O7)", "space_group": "C2/m", "property": "point defect", "of": {"defect": "Mo on W's site"}, "method": {"name": "HSE06 supercell at one k-point, with the atoms held where r²SCAN+rVV10 left them after a search in PBEsol, and corrected for its size", "program": "VASP 6.6.1, with our DFT code for the band gap and the permittivities, and pydefect 0.10.1 for the correction"}, "notes": ["Charges from +4 to −2 were calculated, in a supercell of 88 atoms whose images lie 9.5 Å apart. There, at one mean-value k-point, away from Γ, VASP relaxed 24 defect structures with PBEsol, and then, with r²SCAN+rVV10, the best at each charge that the defect held. A relaxation stops, often at its first step in the second functional, once it is predicted to gain under 4 meV more in the first or 8 meV in the second, and that gain is counted. One that runs out of steps may have up to 50 meV left. The size correction (after Kumagai and Oba) uses a static permittivity of 4.6 to 14.0 by axis.", "An electron that might trap itself beside it wasn't sought.", "The remaining notes are on the crystal's structure and ground state.", "The gap in r²SCAN+rVV10 is typically 20 to 30% too narrow, by our tests."], "caution": "Some of these results are doubtful; see the notes after them.", "structure": {"cell": {"a": 15.392, "b": 5.148, "c": 6.901, "beta": 102.55}, "sites": [["W", "4i", 0.0996, 0, 0.2943], ["P", "4i", 0.3365, 0, 0.9531], ["P", "4i", 0.3406, 0, 0.3866], ["O", "4i", 0.0126, 0, 0.7554], ["O", "4i", 0.2424, 0, 0.3611], ["O", "4i", 0.24, 0, 0.8814], ["O", "4i", 0.3733, 0, 0.1872], ["O", "8j", 0.112, 0.2648, 0.1089], ["O", "8j", 0.1142, 0.2621, 0.5012]], "relaxed_in": "r²SCAN+rVV10", "starting_structure": "a calculated one from the Materials Project"}, "values": {"stable_charges": null, "transition_levels": null}, "ground_state": {"method": "r²SCAN+rVV10", "program": "our DFT code", "energy_above_hull_meV_per_atom": 0, "magnetic_order": "none"}, "notes_on_the_results": {"notes": ["VASP then ran HSE06 on three of the defect's structures and on the perfect cell, with the atoms held. Those are the states that were stable in r²SCAN or might become so, with any other spin that lay lowest in PBEsol but that neither of the two could hold, and the hybrid hasn't tested any other charge. The valence-band top is the perfect cell's highest level, moved by r²SCAN's step from its k-point to the true top, and the gap of 3.6 eV is HSE06's by our DFT code. These values leave out spin–orbit coupling, which hardly changes the ground state's gap.", "Its levels in HSE06 aren't settled, since the study in r²SCAN, with self-interaction taken out, traps a hole on it, and the hybrid binds it less than that study does, and by under 0.6 eV if at all, on a structure from that study.", "Counting from the valence-band top, the study from r²SCAN+rVV10's energies, in the same gap, has (+1/0) at 1.07 eV; (0/−1) at 3.04 eV. That study's energy at a charge of +1 isn't plain r²SCAN's, whose self-interaction tends to spread a carrier. The trapped hole's energy is taken from its orbital, as calculated in the same structure without that carrier. Not all of that study's levels are settled.", "These further numbers aren't settled. By HSE06's own states, at +1, 0 and −1, (+1/0) lies 0.55 eV above the valence-band top, and (0/−1) lies 0.75 eV below the conduction-band bottom."], "on_the_method": {"known_error": "This sort of defect wasn't checked systematically, but donors' levels deeper than 0.1 eV were 0.3 eV from measured ones on average, and anion vacancies' 0.5 eV."}}, "run_times": {"this_property": ["Our DFT code, r²SCAN single point (22 atoms, 48 k-points): 15 s on 4 vCPUs (AMD EPYC).", "Our DFT code, r²SCAN single point (22 atoms, 144 k-points): 9 s on 16 vCPUs (AMD EPYC).", "Our DFT code, r²SCAN single point with band energies, 2 runs (22 atoms, 48 k-points): 7 s (bands at 38 k-points) and 10 s (bands at 78 k-points) on 16 vCPUs (AMD EPYC).", "Our DFT code, HSE06 single point with band energies (22 atoms, 48 k-points, bands at 2 k-points): 2.2 min on 16 vCPUs (AMD EPYC).", "Our DFT code, r²SCAN single point with band energies (22 atoms, 100 k-points, bands at 4 k-points): 8 s on 16 vCPUs (AMD EPYC).", "Our DFT code, r²SCAN DFPT Γ-point phonons, permittivity and Born charges with their ground state (22 atoms, 72 k-points, further k-points of its own for the field's response): 71 s on 16 vCPUs (AMD EPYC).", "pydefect, finite-size charge corrections, 35 runs: 2 to 10 s each on 4 vCPUs (AMD EPYC), summing to 2.1 min.", "Its runs, timed or not, include those on the perfect crystal, and the semilocal search for the defect's structures."]}}